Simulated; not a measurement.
{"formula": "CuScSb2S5", "space_group": "Cmc2_1", "property": "point defect", "of": {"defect": "S vacancy", "site": ["S", "4a", 0, 0.1524, 0.4346]}, "method": {"name": "HSE06 supercell at one k-point, with the atoms held where r²SCAN+rVV10 left them after a search in PBEsol, and corrected for its size", "program": "VASP 6.6.1, with our DFT code for the band gap and the permittivities, and pydefect 0.10.1 for the correction", "known_error": "Seven anion vacancies' levels were 0.5 eV from measured ones on average."}, "notes": ["Charges from +2 to 0 were calculated, in a supercell of 54 atoms whose images lie 10.6 Å apart. There, at one mean-value k-point, away from Γ, VASP relaxed nine defect structures with PBEsol, and then, with r²SCAN+rVV10, the best at each charge that the defect held. A relaxation stops, often at its first step in the second functional, once it is predicted to gain under 4 meV more in the first or 8 meV in the second, and that gain is counted. One that runs out of steps may have up to 50 meV left. The size correction (after Kumagai and Oba) uses a static permittivity of 13 to 40 by axis. Of three sites it is on the one that is lowest at a charge of +2, by 0.33 and 0.41 eV in PBEsol. Its other charges were started only there, and on another site its levels may differ. Of the five sites that S has, only three were calculated.", "The remaining notes are on the crystal's structure and ground state.", "r²SCAN+rVV10 puts Cu's and Ag's filled d levels too high, so such a compound's gap is typically 0.6 to 1.1 eV too narrow, and can close."], "caution": "Some of these results are doubtful; see the notes after them.", "structure": {"cell": {"a": 3.777, "b": 17.925, "c": 11.718}, "sites": [["Cu", "4a", 0, 0.0737, 0], ["Sc", "4a", 0, 0.2997, 0.4495], ["Sb", "4a", 0, 0.3491, 0.7845], ["Sb", "4a", 0, 0.4123, 0.1866], ["S", "4a", 0, 0.0058, 0.163], ["S", "4a", 0, 0.1524, 0.4346], ["S", "4a", 0, 0.189, 0.0922], ["S", "4a", 0, 0.2115, 0.795], ["S", "4a", 0, 0.4412, 0.395]], "relaxed_in": "r²SCAN+rVV10", "starting_structure": "a calculated one from the Alexandria database"}, "values": {"host_band_gap_eV": 1.58, "stable_charges": [2, 0], "further_charges_may_be_stable": true, "transition_levels": [{"charges": "+2/0", "above_valence_band_eV": 0.8, "below_conduction_band_eV": 0.78}]}, "ground_state": {"method": "r²SCAN+rVV10", "program": "our DFT code", "energy_above_hull_meV_per_atom": 16, "magnetic_order": "none"}, "notes_on_the_results": {"notes": ["VASP then ran HSE06 on three of the defect's structures and on the perfect cell, with the atoms held. Those are the states that were stable in r²SCAN or might become so, and the hybrid hasn't tested any other charge. The valence-band top is the perfect cell's highest level, moved by r²SCAN's step from its k-point to the true top, and the gap of 1.6 eV is HSE06's by our DFT code. These values leave out spin–orbit coupling, which narrows the ground state's gap by 0.02 eV.", "As the Fermi level rises through the gap, the defect's charge goes from +2 to 0. (+2/0) lies 0.80 eV above the valence-band top and 0.78 eV below the conduction-band bottom. It takes more than one electron at once (negative U), and there the charge +1 lies 0.28 eV higher. No negative state was found to be stable in the gap.", "Counting from the valence-band top, the study from r²SCAN+rVV10's energies, in the same gap, has (+2/0) at 0.70 eV.", "At a charge of +2, its 2 nearest Sb (at first 2.58 Å away) move about 0.35 Å outwards, and its nearest Sc (at first 2.65 Å away) moves about 0.2 Å outwards. At a charge of 0, its 2 nearest Sb (at first 2.58 Å away) move about 0.25 Å inwards, and its nearest Sc (at first 2.65 Å away) moves about 0.1 Å outwards.", "No run was made at a negative charge, since the search stops where PBEsol shows no level of the defect's own for more electrons, so such a state isn't ruled out. Not every starting structure settled in the search for a distortion that traps an electron at a charge of +2, so a lower state at a charge of +1 may have been missed."]}, "run_times": {"this_property": ["Our DFT code, r²SCAN single point, 2 runs (18 atoms): 16 s (24 k-points) and 47 s (120 k-points) on 4 vCPUs (AMD EPYC).", "Our DFT code, r²SCAN single point with band energies, 2 runs (18 atoms, 81 k-points): 16 s (bands at 16 k-points) and 26 s (bands at 86 k-points) on 16 vCPUs (AMD EPYC).", "Our DFT code, HSE06 single point with band energies (18 atoms, 60 k-points, bands at 2 k-points): 2.4 min on 32 vCPUs (Intel Xeon).", "Our DFT code, r²SCAN single point with band energies (18 atoms, 81 k-points, bands at 4 k-points): 25 s on 4 vCPUs (Intel Xeon).", "Our DFT code, r²SCAN DFPT Γ-point phonons, permittivity and Born charges with their ground state (18 atoms, 81 k-points, further k-points of its own for the field's response): 2.3 min on 16 vCPUs (Intel Xeon).", "pydefect, finite-size charge corrections, 13 runs: 2 to 4 s each on 4 vCPUs, summing to 33 s.", "Its runs, timed or not, include those on the perfect crystal, and the semilocal search for the defect's structures."]}}